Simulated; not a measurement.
{"step": "CH3NC(CH2)NCH3* → CH3NCCH2* + CH3N*", "face": "IrSi(011)", "about": "Part of a network of reactions for the thermal atomic layer deposition of IrSi on itself. The slab was cut from the crystal at rev-vdW-DF2's lattice (a = 5.556, b = 3.295, c = 6.265 Å), and is 7.4 Å thick, with its lowest 50% of atoms held and Si outermost. In rev-vdW-DF2 it had the lowest surface energy, by only 1 to 3%, of 38 endings of 9 low-index faces that aren't polar, each in its smallest cell, at chemical potentials midway between those of the film's equilibria with its two neighbouring solids. In rev-vdW-DF2's tests of this slab with Cl, CO and an adatom, a finer k-mesh than the energies' moved an energy of adsorption by up to 0.03 eV (1.6%), and more held layers by 0.07 eV (4.1%), where the percentages are of those energies' mean size.", "method": "Plane-wave PAW DFT in our DFT code. rev-vdW-DF2 made the structures and vibrations, from starts that learned potentials proposed, and r²SCAN+rVV10, optB88-vdW and RPBE are single points on those structures. optB88-vdW is close kin to rev-vdW-DF2, so their agreement shows little, and RPBE has no dispersion, so it binds large fragments too weakly. A star marks what is adsorbed. Each fragment is alone in its cell on a clean face, where a film that grows is crowded and rough. Energies are electronic, with no zero-point energy unless they say so. The slab is Ir48Si48, with its lowest 48 atoms held, in a cell of 1.57 nm² by 25 Å, with a dipole correction. Its k-mesh is 2×2 shifted for structures and 2×2 shifted for energies, which are extrapolated from a Gaussian smearing of 0.2 eV. Each energy had a search for lower electronic states. rev-vdW-DF2's also tested for a magnet, and the other methods have spin only where it found one. Wavenumbers are with the slab held still, so by the reduced mass the stretch of a bond to one of its atoms is too low, by up to about half where that atom is much the lighter. Reactants and products are each at their lowest found, and apart, from runs that aren't among those timed here. Atoms count as bonded within 1.22 times the sum of their covalent radii plus 0.1 Å, and hollows of different stacking aren't told apart.", "search": "The learned potential PET-MAD began 18 scans and 40 guesses with the bonds half made, and refined the lowest, which it also tried at 24 other places. Another learned potential climbed from 32 copies of the lowest tops. DFT tried 1 of the lowest paths, and a lower one may exist. Moves between sites and conformers are taken to be faster than the step. One calculator jumped between all these structures, which is the likely cause of any warning on its trajectory's energy.", "known_errors": ["Against 15 barriers of small molecules on Ru, Rh, Ir and NiAl, derived from measurements (three are those of functionals that match molecular beams, one of them RPBE), the mean absolute error was 0.41 eV (46% of the mean size) in rev-vdW-DF2, 0.50 (55%) in r²SCAN+rVV10, 0.35 (39%) in optB88-vdW and 0.16 (18%) in RPBE. On average rev-vdW-DF2 put the 7 from the gas 0.56 eV (77%) too low, the 5 splittings on the surface 0.29 eV (31%) too low and the 3 recombinations 0.28 eV (22%) too high. In rev-vdW-DF2, 29 differences between them of over 0.2 eV (0.87 on average) were 58% off, and 86% had the right sign. So rev-vdW-DF2 missed our pass mark (0.2 eV and 25%, with differences under 50% off and 85% right in sign). RPBE met it. Trends between faces are barely tested. No measured case had a halogen, a precursor or a large ligand, or was on Mo or a silicide.", "A random 162 steps were searched again on PET-MAD alone, about three times as hard and from another seed. In rev-vdW-DF2 its top was over 0.1 eV lower (about 14% of a typical barrier) in 24, and that much higher in 11. Only 10 of the lower ones were converged saddles that lead to the products, and those were at most 0.5 eV lower.", "As a test of the program alone, VASP made r²SCAN+rVV10 single points on the same structures for 1099 steps of smaller fragments without spin. Its barriers differed from our DFT code's by a mean 0.004 eV (0.6% of their mean size), and by at most 0.03."], "outcome": "The top is a saddle that was converged on DFT's forces, with a negative curvature along its mode. DFT relaxations from its two sides gave the structures before and after it. Those could stop at 0.05 eV/Å, so either may be a shelf and no true minimum.", "top_above_the_reactants_eV": {"rev-vdW-DF2": 1.1, "r²SCAN+rVV10": 1.15, "optB88-vdW": 1.19, "RPBE": 1.15, "range": "0.09 eV, 8% of their mean size (0.09 eV without RPBE)"}, "reaction_energy_eV": {"rev-vdW-DF2": 0.21, "r²SCAN+rVV10": 0.08, "optB88-vdW": 0.34, "RPBE": 0.19, "range": "0.26 eV, 127% of their mean size (0.26 eV without RPBE)", "signs": "agree"}, "rates": {"about": "By transition-state theory, at kT/h over the highest in free energy of the top and the two sides, with no tunnelling, diffusion or count of equivalent paths. Where two fragments meet, a constant is per site, and is to be multiplied by both coverages. The adsorbate's atoms vibrate harmonically on a rigid slab, with imaginary modes and those under 50 cm⁻¹ raised to that, which understates the entropy of what is loosely bound.", "°C": [200, 300, 400], "forward": {"rev-vdW-DF2_zero_point_change_to_the_top_eV": -0.1, "rev-vdW-DF2_prefactor_over_the_top_at_300_°C_per_s": "8.2e+12", "log10_rate_constant_per_s": {"rev-vdW-DF2": [2.2, 4.2, 5.5], "r²SCAN+rVV10": [1.7, 3.7, 5.1], "optB88-vdW": [1.3, 3.4, 4.8], "RPBE": [1.7, 3.7, 5.1], "range": [0.9, 0.8, 0.7], "range_without_RPBE": [0.9, 0.8, 0.7]}}, "backward": {"rev-vdW-DF2_zero_point_change_to_the_top_eV": -0.04, "rev-vdW-DF2_prefactor_over_the_top_at_300_°C_per_s": "1.1e+13", "log10_rate_constant_per_s": {"rev-vdW-DF2": [3.9, 5.5, 6.7], "r²SCAN+rVV10": [2.0, 3.9, 5.3], "optB88-vdW": [4.3, 5.9, 7.0], "RPBE": [3.2, 4.9, 6.2], "range": [2.3, 2.0, 1.7], "range_without_RPBE": [2.3, 2.0, 1.7]}}}, "in_rev-vdW-DF2": {"apart": {"CH3NC(CH2)NCH3*": "C to 1 Ir; N to 1 Si (×2)", "CH3NCCH2*": "C to 1 Si; C to 1 Ir and 2 Si; N to 1 Si", "CH3N*": "N to 2 Ir and 1 Si"}, "along_the_path": {"before": {"eV_against_the_top_on_the_structures_mesh": -0.77, "parting_C4–N5_Å": 1.48, "bonded": "C to 1 Ir (×2); N to 1 Si (×2)"}, "top": {"eV_against_the_top_on_the_structures_mesh": 0.0, "parting_C4–N5_Å": 2.22, "bonded": "C to 1 Ir (×2); N to 1 Ir and 1 Si; N to 1 Si"}, "after": {"eV_against_the_top_on_the_structures_mesh": -0.24, "parting_C4–N5_Å": 3.06, "bonded": "C to 1 Ir; C to 1 Ir and 1 Si; N to 1 Ir and 1 Si; N to 1 Si"}}, "at_the_top": {"bonds_to_the_slab_Å": {"C1–Ir(s)": [2.21], "C4–Ir(s)": [2.06], "N5–Si(s)": [1.72], "N5–Ir(s)": [2.42], "N10–Si(s)": [1.79]}, "own_bonds_Å": {"C1–C4": 1.47, "N5–C6": 1.44, "C4–N10": 1.35, "N10–C11": 1.46}, "bader_charge_e": -1.62, "bader_charges_e": {"C1": -0.11, "C4": 0.42, "N5": -1.35, "C6": 0.36, "N10": -1.42, "C11": 0.34}, "work_function_eV": {"clean": 4.95, "with_it": 4.39}, "d_band_centre_of_the_bonded_atoms_when_clean_eV": -2.12, "largest_move_of_a_slab_atom_Å": 0.27, "wavenumbers_cm-1": "201i 80 107 141 160 171 220 232 255 275 324 397 441 450 536 691 748 908 1044 1049 1071 1081 1088 1111 1128 1172 1323 1376 1387 1408 1415 1423 1434 1449 2854 2911 2918 2945 2950 2992 3020 3029", "structure_Å": "C1 0.00 0.00 1.35; H2 -0.69 -0.24 2.17; H3 0.48 0.98 1.51; C4 0.98 -1.03 1.00; N5 2.87 0.05 1.38; C6 3.22 0.63 2.66; H7 4.20 1.15 2.62; H8 2.47 1.38 2.96; H9 3.28 -0.14 3.44; N10 0.97 -2.27 1.56; C11 0.38 -2.57 2.85; H12 0.74 -1.86 3.61; H13 0.68 -3.58 3.15; H14 -0.72 -2.53 2.81; Ir(s) -1.12 -0.05 -0.56; Ir(s) 1.42 -1.08 -1.02; Ir(s) 3.04 1.53 -0.52; Si(s) 3.77 -0.75 0.16; Si(s) 1.23 -3.29 0.11"}}, "run_times": ["a search for a fragment's poses with the learned potential PET-MAD (110 atoms): 758 s on 16 vCPUs (AMD EPYC).", "a search for a step's saddles with the learned potential PET-MAD (110 atoms): 1,583 s on 16 vCPUs (AMD EPYC).", "rev-vdW-DF2 search for a saddle and its ends in our DFT code, with the learned potential PET-MAD choosing the steps (110 atoms): 431 s on 16 vCPUs (AMD EPYC).", "rev-vdW-DF2 relaxation of a slab in our DFT code (96 atoms): 55 s on 16 vCPUs (AMD EPYC).", "rev-vdW-DF2 single point on a slab in our DFT code, with a search for lower electronic states, 3 runs (96 to 110 atoms): 29 to 526 s each on 16 vCPUs (AMD EPYC, Intel Xeon).", "r²SCAN+rVV10 single point on a slab in our DFT code, with a search for lower electronic states, 2 runs (96 to 110 atoms): 116 to 567 s each on 16 vCPUs (AMD EPYC, Intel Xeon).", "optB88-vdW single point on a slab in our DFT code, with a search for lower electronic states, 2 runs (96 to 110 atoms): 31 to 54 s each on 16 vCPUs (AMD EPYC, Intel Xeon).", "RPBE single point on a slab in our DFT code, with a search for lower electronic states, 2 runs (96 to 110 atoms): 21 to 54 s each on 16 vCPUs (AMD EPYC).", "searches for saddles and their ends with a learned potential, and not DFT (110 atoms): 37 s on one shared H100.", "rev-vdW-DF2 force constants of an adsorbate by finite differences in our DFT code, 3 runs (110 atoms): 552 to 1,658 s each on 16 vCPUs (AMD EPYC, Intel Xeon)."]}